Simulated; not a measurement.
{"formula": "TaC10N2H10Cl4", "space_group": "C2/m", "property": "orbital make-up of the electronic states", "method": {"name": "r²SCAN+rVV10, with Löwdin's projections of the states", "program": "our DFT code", "known_error": "In our tests on 61 crystals, our DFT code and VASP agreed within 0.05 eV on a centre and 1 point on a share nine times in ten, but another choice of orbitals often changes a share by 10 to 60% of itself, and typically moves a centre by 0.1 eV, or by 0.3 for an early metal's d and 0.7 for a metal's p."}, "notes": ["Our DFT code projects the states on free atoms' orbitals, made orthogonal by Löwdin's method, and our own script averages over energy, so counts and shares are approximate.", "A shell's centre is the mean energy of the middle 80% of its filled states, over all its element's atoms, and its marks are the means around their 10% and 90% points. Its count includes its share of the bonds, so a formally empty shell has one too.", "What a shell has below the lowest energy that is counted, as in the 2s bands of N, O and F, is left out, so its count can be short.", "Energies are from the valence-band top, and states are counted down to −12 eV. A shell may have gaps between its marks, so its centre is a mean and needn't be a level. Weight in a distant band can pull a mark far out, and the centre too.", "The shares of the highest filled and the lowest empty state are means over any states that are degenerate with them. Those within 0.3 eV can differ, since a flatter band nearby can outweigh that state.", "The rest of the states lies in shells that aren't named, such as most elements' outer s, or in no orbital, as between the atoms. Most metals' empty p shells aren't projected on, so their neighbours' counts and shares take in part of that weight.", "These states are calculated without spin–orbit coupling, which would split Ta 5d.", "The remaining notes are on the crystal's structure and ground state.", "Without a U, the gap in r²SCAN+rVV10 of a compound with moments on an open d shell can be several times too narrow.", "The magnetic orders were compared without spin–orbit coupling, which is strong on Ta, and can change which is lowest.", "r²SCAN+rVV10 can choose the wrong magnetic order, or give one to a crystal that really has none."], "structure": {"cell": {"a": 14.244, "b": 7.068, "c": 7.182, "beta": 116.14}, "sites": [["N", "4i", 0.1471, 0, 0.2876], ["H", "4i", 0.0705, 0, 0.4749], ["H", "4i", 0.2308, 0, 0.8036], ["H", "4i", 0.2399, 0, 0.1318], ["H", "4i", 0.405, 0, 0.7954], ["H", "4i", 0.4071, 0, 0.4477], ["Ta", "2a", 0, 0, 0], ["C", "4i", 0.1464, 0, 0.4752], ["C", "4i", 0.2368, 0, 0.6587], ["C", "4i", 0.2412, 0, 0.2833], ["C", "4i", 0.333, 0, 0.6535], ["C", "4i", 0.3344, 0, 0.4614], ["Cl", "8j", 0.0702, 0.2336, 0.8596]], "relaxed_in": "r²SCAN+rVV10", "starting_structure": "a measured one from the Crystallography Open Database"}, "values": {"filled_shells": {"N 2p": {"electrons_per_atom": 3.1, "centre_eV": -6.06, "lower_mark_eV": -9.0, "upper_mark_eV": -3.5}, "H 1s": {"electrons_per_atom": 0.6, "centre_eV": -7.04, "lower_mark_eV": -9.6, "upper_mark_eV": -4.7}, "Ta 5d": {"electrons_per_atom": 2.9, "centre_eV": -4.4, "lower_mark_eV": -6.7, "upper_mark_eV": -0.1}, "C 2p": {"electrons_per_atom": 2.5, "centre_eV": -5.98, "lower_mark_eV": -9.1, "upper_mark_eV": -2.9}, "Cl 3p": {"electrons_per_atom": 5.4, "centre_eV": -4.11, "lower_mark_eV": -5.8, "upper_mark_eV": -3.1}}, "shares_within_0.3_eV_of_the_valence_band_top_percent": {"Ta 5d": 59, "C 2p": 23, "Cl 3p": 15, "the rest": 2}, "shares_within_0.3_eV_of_the_conduction_band_bottom_percent": {"Ta 5d": 76, "Cl 3p": 18, "C 2p": 1, "H 1s": 1, "the rest": 4}, "shares_of_the_highest_filled_state_percent": {"Ta 5d": 55, "C 2p": 27, "Cl 3p": 17, "the rest": 2}, "shares_of_the_lowest_empty_state_percent": {"Ta 5d": 77, "Cl 3p": 16, "H 1s": 1, "C 2p": 1, "the rest": 4}}, "ground_state": {"method": "r²SCAN+rVV10", "program": "our DFT code", "energy_above_hull_meV_per_atom": 176, "magnetic_order": "antiferromagnetic"}, "run_times": {"this_property": ["Our DFT code, r²SCAN+rVV10 single point with density of states (54 atoms, 5×5×5 k-mesh, 9×9×9 k-mesh for the density of states, spin-polarised): 3.4 min on 16 vCPUs (AMD EPYC)."]}}